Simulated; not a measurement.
{"formula": "Co2NiPd6", "space_group": "C2/m", "property": "magnetocrystalline anisotropy and orbital moments", "method": {"name": "r²SCAN with spin–orbit coupling, in the projected form, by second variation, summed by tetrahedra, without the spins' canting", "program": "dft", "known_error": "On 20 ferromagnetic metals in our tests, given their measured structures and orders, it had the measured easy direction for 16 and the anisotropy constant within a factor of two for 10, but another order can reverse its sign. r²SCAN has no unique form for spins that can tilt. On 60 random magnets with small cells, in the DFT code but with smearing, older PAW data and coarser k-meshes, the spin–orbit part in its multicollinear form, which we trust less, differed from the projected form's by a median of 21%, and had the other sign for 6."}, "notes": ["The anisotropy field is 2K/M, the magnetic hardness is √(K/μ₀M²), and the bound on the energy product is for a coercivity as large as that field.", "The anisotropy is for 0 K, and includes the dipolar energy. We haven't tested the orbital moments against measurements.", "An element's sites are numbered as they come in the structure.", "The remaining notes are on the crystal's structure and ground state.", "r²SCAN puts the magnetic metals Cr, Fe and Co too low in energy beside many of their compounds, so one that has been made can seem unstable, most of all where that element is among its competing phases.", "r²SCAN can give a metal moments that are too large, or that the real one lacks, and can choose the wrong order."], "caution": "The crystal's structure or ground state is in some doubt; see the notes after the results.", "values": {"anisotropy_constant_MJ_per_m3": 2.23, "anisotropy_energy_meV_per_magnetic_atom": 0.58, "easy_axis": "[−0.55 0 1]", "hard_axis": "[0.59 0 1]", "direction_is_clear_of_the_k_point_error": true, "anisotropy_field_T": 8.3, "magnetic_hardness_parameter": 2.48, "bound_on_the_energy_product_kJ_per_m3": 91, "spin_magnetisation_T": 0.68, "orbital_moments_μB": {"spins along [−0.55 0 1]": {"Co": 0.099, "Ni": 0.072, "Pd1": 0.027, "Pd2": 0.032, "Pd3": 0.028}, "spins along b": {"Co": 0.081, "Ni": 0.069, "Pd1": 0.029, "Pd2": 0.029, "Pd3": 0.032}}}, "structure": {"cell": {"a": 13.739, "b": 2.736, "c": 8.015, "beta": 123.79}, "sites": [["Co", "4i", 0.3286, 0, 0.6591], ["Ni", "2a", 0, 0, 0], ["Pd", "4i", 0.0057, 0, 0.3258], ["Pd", "4i", 0.331, 0, 0.3382], ["Pd", "4i", 0.338, 0, 0.9921]], "relaxed_in": "r²SCAN", "starting_structure": "a calculated one from the Alexandria database"}, "ground_state": {"method": "r²SCAN", "program": "dft", "energy_above_hull_meV_per_atom": 33, "magnetic_order": "ferromagnetic"}, "notes_on_the_results": {"notes": ["Spin–orbit coupling is added to the collinear state by second variation. In r²SCAN the spin moments within atomic spheres are Co 2.27, Ni 1.14, Pd1 0.31, Pd2 0.31, Pd3 0.31 μB. The magnetic atoms are taken to be those of Co and Ni.", "The easiest direction is [−0.55 0 1]. Spins along b cost 0.58 meV per magnetic atom more, and along [0.59 0 1], the hardest, 0.68. The barrier between the first two is K = 2.23 MJ/m³, to within about 0.11 from the k-points and how they are summed.", "In meV per magnetic atom, the energy along b less that along [−0.55 0 1] is made of +0.56 from spin–orbit coupling in second variation with smearing, +0.06 from removing the smearing and −0.03 from the dipolar fields between the atoms (without a sample's shape). Half the change in each element's spin–orbit energy is Co +0.15, Ni +0.01, Pd +0.41. That splits what two elements cause together equally between them, and would add up to the first part if second order were exact.", "Orbital moments are means over a site's atoms, projected on orthogonalised (Löwdin) atomic orbitals, in second variation, and positive where parallel to the atom's spin.", "The dipolar part is summed over the spin density of the run without spin–orbit coupling. It leaves out each atom's field on itself, taking an atom to be all the points that lie nearest to it.", "In its projected form, r²SCAN sees the spin density only along the direction that is being tested, so a tilt of the spins away from that direction has no exchange field. Symmetry lets the spins cant when they lie along some of these directions. The projected form leaves out the energy of that canting, which can exceed the whole anisotropy, and reverse its sign.", "The finest k-mesh has 3,000 points. The directions' energies are summed on it by tetrahedra, which have no smearing but converge more slowly with the k-mesh. The density, the spin and orbital moments and the elements' shares have a Gaussian smearing of 0.1 eV. The PAW data and the cutoff, of 561 eV, are the defaults of the DFT code.", "The remaining notes are on the crystal's structure and ground state.", "The crystal lies 33 meV per atom above another structure of this formula, one built by analogy with a form of Fe₂NiPd₆, in space group Fmmm."]}, "run_times": {"this_property": ["r²SCAN single point (9 atoms, 375 k-points, spin-polarised): 86 s on 8 vCPUs (Intel Xeon).", "NumPy and SciPy, dipolar sum over the spin density: 6 s on 8 vCPUs (Intel Xeon).", "r²SCAN single point with force-theorem magnetic anisotropy, continued from the converged state (9 atoms, 375 k-points, 3,000-point k-mesh for the non-self-consistent bands, spin-polarised): 9.3 min on 8 vCPUs (Intel Xeon).", "Together these used 86 vCPU-minutes."]}}